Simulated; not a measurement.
{"formula": "Na2ZrOsO6", "space_group": "Fm-3m", "property": "optical response and colour of a metal", "method": {"name": "r²SCAN", "program": "dft", "known_error": "In our tests on 21 metals, its reflectance near 633 nm missed the measured one by 4 percentage points in the median, but by 19 to 28 in copper, TiN and AuAl₂, and in an earlier test by 38 in VN."}, "notes": ["The spectrum is that of independent particles, without local fields or spin–orbit coupling. The free electrons' damping isn't calculated, but taken as 0.1 eV. The transitions between bands are smeared by 0.1 eV, and their lifetimes, which would smooth peaks and dips, are left out.", "A reflectance is a flat surface's at normal incidence, and the colour is that of its mirror reflection in daylight. They and ε are means over polarisations. The film is free-standing and has that mean ε, and the sunlight is AM1.5G. The sphere is far smaller than the wavelength, and a value for a range is a mean over photon energy. The dip is the lowest clear local minimum from 390 to 750 nm, and its place is only rough.", "These are the figures of the magnetic order that is given, and can change much with that order. The plasma energy and colour can be far off if the moments are false. Its magnetic order, with its orbitals, has less symmetry than the structure, and so adds to any difference between polarisations. Domains, or warmth, would average that part out.", "The lowest plasmon is taken as the first energy at which ε₁ rises through zero with an ε₂ under 2, or under 5 if that zero is sharp. The strongest peak of energy loss can lie far higher.", "The remaining notes are on the crystal's structure and ground state.", "Without a U, r²SCAN can turn an insulating oxide or halide with moments into a metal.", "The magnetic orders were compared without spin–orbit coupling, which is strong on Os, and can change which is lowest.", "r²SCAN can give a metal moments that are too large, or that the real one lacks, and can choose the wrong order."], "structure": {"cell": {"a": 7.919}, "sites": [["Na", "8c", 0.25, 0.25, 0.25], ["Zr", "4a", 0, 0, 0], ["Os", "4b", 0.5, 0.5, 0.5], ["O", "24e", 0.2607, 0, 0]], "relaxed_in": "r²SCAN", "starting_structure": "a calculated one from the Open Quantum Materials Database"}, "values": {"unscreened_plasma_energy_of_free_electrons_eV": 2.21, "polarisation_of_plasmon_and_onset": "in the direction in which the crystal conducts best", "lowest_plasmon_eV": 0.79, "interband_onset_eV": null, "width_of_clear_window_above_plasmon_eV": 0.0, "reflectance_percent": {"450 nm": 25, "550 nm": 15, "633 nm": 7, "650 nm": 6}, "permittivity_at_633_nm": {"ε1": 3.0, "ε2": 0.25}, "dip_in_reflectance": {"wavelength_nm": 680, "reflectance_percent": 4}, "interband_ε2": {"0.5 eV": 1.2, "0.75 eV": 1.4, "1 eV": 29, "1.25 eV": 7.6, "1.5 eV": 0.85, "2 eV": 0.23, "3 eV": 8.3, "5 eV": 2.1}, "colour_CIELAB": {"L*": 46, "a*": -7, "b*": -20, "C*": 22}, "sunlight_absorbed_by_an_opaque_piece_percent": 64, "daylight_through_a_10_nm_film_percent": 86, "width_of_hyperbolic_range_eV": null, "absorption_of_a_small_sphere_in_water_um2_per_um3": {"400 to 700 nm": 7.3, "700 to 1350 nm": 21}, "mean_interband_ε2_from_800_to_2500_nm": 8.2}, "ground_state": {"method": "r²SCAN", "program": "dft", "energy_above_hull_meV_per_atom": 36, "magnetic_order": "antiferromagnetic"}, "notes_on_the_results": {"notes": ["The free electrons' plasma energy is 2.21 eV (2.6 at 36° from b, 2.6 at 40° from c and 1.2 at 55° from c). The plasmon is given for light polarised in the direction in which the crystal conducts best. With the transitions between bands, the lowest plasmon lies at 0.79 eV, where that polarisation's ε₁ rises through zero and ε₂, with the free electrons' part, is 3.0. With such a loss a zero counts only if its width is under a fifth of its energy, and this one's width is 0.10 eV, which depends on the assumed damping.", "Up to 8 eV, the mean ε₂ of the transitions between bands has local peaks of 28 at 1.0 eV, 8.6 at 3.1 eV, 2.2 at 4.9 eV and 7.6 at 6.6 eV. For light polarised in the direction in which the crystal conducts best, the ε₂ of the transitions between bands is already over 1 at 0.3 eV, the lowest energy that is looked at, so no onset is given. But it falls under 1 higher up. Counting only energies below 5 eV, it stays there longest from 1.45 eV, and that stretch ends at 2.39 eV. It is over 1 at the plasmon, so no clear window, in which it would stay under 1, opens there.", "At 633 nm, depending on the polarisation, the reflectance runs from 4 to 9%, a contrast of 5 points.", "Between 0.5 and 5 eV, a small sphere of it in water absorbs with its most prominent peak at 1.59 eV, where its cross-section for each volume is 110 μm² per μm³ and ε is −3.5 + 0.53i for the polarisation that absorbs most. The sphere's plasmon needs ε₁ near −3.5 and a small ε₂.", "From 0.35 eV to 0.74 eV the crystal is hyperbolic: ε₁ is negative for one polarisation and positive for another, and in both larger in size than ε₂. The loss matters least at 0.50 eV, where ε is −22 + 6.6i at 38° from b and 12 + 1.7i at 55° from c. Its lower end is set by the positive ε₁, and just beyond it ε is 3.4 + 4.2i at 55° from c. Its upper end is set by the negative ε₁, and just beyond it ε is −2.4 + 2.8i at 41° from c.", "The order of its spins splits polarisations that the structure makes alike, so its contrast between polarisations and any hyperbolic range may owe something to that order, and aren't given as values."]}, "run_times": {"this_property": ["r²SCAN single point with independent-particle optics (20 atoms, 512 k-points, 182 bands, k·p interpolation between the k-points, spin-polarised): 52 s on 16 vCPUs (AMD EPYC)."]}}